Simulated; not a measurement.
{"formula": "KCmTe2", "space_group": "R-3m", "property": "band gap", "method": {"name": "HSE06, without phonons or spin–orbit coupling, but for the values that name the coupling", "program": "dft", "known_error": "We have no test on such magnets, and in our tests on four magnetic dioxides of actinides HSE06 missed the measured gap by 0.3 eV on average."}, "notes": ["Whether the gap is direct is judged in the zone of the magnetic cell, which is twice as large as the crystal's primitive cell and folds its bands.", "That is with the moments along c, and is only an estimate, since a magnet's band edges may be other states in the two methods.", "The remaining notes are on the crystal's structure and ground state.", "Nearly all the compounds of Cm from which the hull is built are copies of like elements' compounds, so a missing competing phase is likelier than usual.", "r²SCAN+rVV10 can choose the wrong magnetic order, or give one to a crystal that really has none."], "values": {"band_gap_eV": 1.98, "gap_type": "direct", "least_direct_gap_eV": 1.98, "band_gap_with_spin_orbit_eV": 1.72}, "structure": {"cell": {"a": 4.539, "c": 24.292}, "sites": [["K", "3a", 0, 0, 0], ["Cm", "3b", 0, 0, 0.5], ["Te", "6c", 0, 0, 0.2384]], "relaxed_in": "r²SCAN+rVV10", "starting_structure": "a guess, made by putting other elements into another crystal's structure, with its cell estimated from like compounds, by learned potentials and a fit to DFT's volumes"}, "ground_state": {"method": "r²SCAN+rVV10", "program": "dft", "energy_above_hull_meV_per_atom": 0, "band_gap_eV": 1.67, "band_gap_with_spin_orbit_eV": 1.41, "magnetic_order": "antiferromagnetic"}, "notes_on_the_results": {"notes": ["The gap with spin–orbit coupling is HSE06's, less the 0.26 eV that the coupling takes from the gap in r²SCAN+rVV10 on this structure."]}, "run_times": {"this_property": ["HSE06 single point with band energies (8 atoms, 45 k-points, bands at 8 k-points, spin-polarised): 3.9 min on 16 vCPUs (AMD EPYC).", "PBEsol+U single point (8 atoms, 12 k-points, spin-polarised): 10 s on 4 vCPUs (Intel Xeon).", "HSE06 single point (8 atoms, 45 k-points, spin-polarised): 3.4 min on 16 vCPUs (Intel Xeon).", "Together these used 2.0 vCPU-hours."]}}